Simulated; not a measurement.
{"what": "Modifying a surface, as before an etch: added S, on bare CoSi₂(111), ending in a Si–Co–Si trilayer", "coverage": "18 S atoms in the cell, which is 16.4 per nm², or 2 for each (1×1) cell of the unreconstructed face", "series": "The coverage changes, through 1, 4, 9, 14 and 18 in the cell.", "method": "Plane-wave PAW DFT in our DFT code, with a smooth cutoff centred on 570 eV, a shifted 3×3 mesh, a dipole correction, and Gaussian smearing of 0.2 eV, extrapolated to zero. Slabs and gases were relaxed in r²SCAN+rVV10. RPBE and rev-vdW-DF2 are single points on the r²SCAN+rVV10 structures and lattice, and of those only rev-vdW-DF2 has dispersion. The cell keeps the untreated lattice, so a modified layer can be strained. Energies have no zero-point, thermal or spin–orbit terms, and none is a barrier. Each slab's energy had a search for lower electronic states, spin-polarised ones included. Each gas is the lowest of a few shapes, in each functional's own lowest spin, which needn't be the measured ground state.", "starting_surface": "Co₂₇Si₅₄, over 109.8 Å². The slab was cut from the bulk crystal, with 3 Si–Co–Si trilayers. The lowest is held at the bulk's places.", "search": "Basin hopping with short anneals, on the learned potentials PET-MAD-XS and PET-MAD-S (1.6), which have no spin, tried 23,494 structures, with the added atoms on the surface, in its bonds and beneath it. From the lowest, 200 more were tried on another learned potential. The lowest structures at a neighbouring coverage (after a further search) and with other added elements were also tried here, first on a learned potential. The structure shown was missed by this coverage's own search, and found by a further search from a neighbouring coverage's lowest. The surface's own atoms could move, but none was added or lost. A structure didn't count if a molecule had come off, if two like added atoms had bonded, if one lay among the held atoms, or if it stood over 6 Å above the starting top. DFT calculated 23 of them and relaxed 8, with PET-MAD-S choosing the optimiser's steps. DFT ranked them without spin, apart from the few that had a search for lower states, and then tried 21 of the others again with spin. The lowest in this cell needn't be the real surface's form, nor one that it can reach.", "known_errors": "This surface's values haven't been checked against measurements. On elemental metals, r²SCAN+rVV10 overbound 14 measured adatoms by a mean 12% of their bonds (0.41 eV), and RPBE erred by 5%. Against nine measured enthalpies of reactions among main-group gases, the bare electronic energies were off by a mean 2% (0.16 eV) in r²SCAN+rVV10, 8% in RPBE, 5% in rev-vdW-DF2 and 2% in HSE06. Against four of tungsten's fluorides, which also lack spin–orbit coupling, r²SCAN+rVV10 overbound by a mean 7% (0.9 eV). Removal energies haven't been checked against measurements, and aren't etch rates. They can jump by several eV between coverages, with how well the hole heals. Of about 1,600 whose remaining atoms another calculation also reached, a fifth were over 10% lower with the rest in its lowest known form. RPBE's removal energies can be far below the others'. In one test each on Si, TiN and HfO₂, relaxing the slabs in RPBE at its own volume raised them by 1, 5 and 19% (up to 0.65 eV), which closed under a fifth of that difference. A second search, twice as hard and from another seed, ended over 0.05 eV a cell above or below the first in 3 of 78 plain overlayers, and in 33 of 76 rebuilt layers. Those 33 differed by a median 3% of the mean reaction energy (0.04 eV), and four by over 10%. On the same structures and one k-point, VASP differed from our DFT code by a mean 0.7% in both 173 reaction energies (0.01 eV) and 100 removal energies (0.03 eV). Lower structures can still have been missed. A rebuilt layer's shift of levels depends on the structure that its search ended in, which all the methods share. In 76 such layers a second search moved it by a mean 22% (0.24 eV) in r²SCAN+rVV10, and by up to 2 eV, with a change of sign. It moved 78 plain overlayers' shifts by a mean 4%, and seven of those by 0.05 to 0.5 eV. ", "lowest_structure_in_r²SCAN+rVV10": "Back bonds broken in the cell: 20. Added atoms that lie beneath a neighbour: 7. Atoms other than H, N, O, S and halogens that lie over 1.2 Å from the starting places that they best match: 1 Co (up to 1.4 Å) and 7 Si (up to 5.4 Å; 5 lifted by over 1.5 Å, and at most 4.1). With so many moved, another matching of the atoms could give far fewer broken and new bonds. New bonds among the surface's own atoms: 1 Co–Si.", "reaction_energies_eV (negative is downhill)": [{"reaction": "1/2 S₂(g) → S(surface)", "mean_from_the_starting_surface": {"r²SCAN+rVV10": -1.71, "RPBE": -1.18, "rev-vdW-DF2": -1.63}, "methods_on_its_sign": "they agree", "mean_from_14_to_18_in_the_cell": {"r²SCAN+rVV10": -1.34, "RPBE": -0.72, "rev-vdW-DF2": -1.4}}, {"reaction": "S(g) → S(surface)", "mean_from_the_starting_surface": {"r²SCAN+rVV10": -4.13, "RPBE": -3.52, "rev-vdW-DF2": -4.09}, "methods_on_its_sign": "they agree"}, {"reaction": "H₂S(g) → S(surface) + H₂(g)", "mean_from_the_starting_surface": {"r²SCAN+rVV10": -0.89, "RPBE": -0.41, "rev-vdW-DF2": -0.86}, "methods_on_its_sign": "they agree"}], "taking_off_an_atom": {"about": "The energy to take one atom of the surface into the gas, alone or with ligands from within 5 Å. PET-MAD-S ranked up to 12 unlike atoms that have enough within that reach, mostly with only their own and the nearest others, and DFT relaxed what the easiest of those left behind. That had no further search, so each value is an upper bound on its reaction's energy in this cell. A lone atom was taken from a modified site. Bonds and moves are net changes, since a like atom can drop into the hole. Only these products were tried.", "from_this_surface": [{"leaves_as": "Co(g)", "its_unpaired_electrons_in_r²SCAN+rVV10": 3, "energy_eV": {"r²SCAN+rVV10": 5.62, "RPBE": 5.21, "rev-vdW-DF2": 6.13}, "methods_on_the_sign": "they agree", "bonds_cut": {"Co–Si": 3, "Co–S": 4}, "net_bonds_gained_by_the_rest": {"Si–S": -1}, "atoms_tried": 8, "largest_move_of_the_rest_Å": 0.64}, {"leaves_as": "SiS(g)", "its_unpaired_electrons_in_r²SCAN+rVV10": 0, "energy_eV": {"r²SCAN+rVV10": 3.79, "RPBE": 1.87, "rev-vdW-DF2": 3.28}, "methods_on_the_sign": "they agree", "bonds_cut": {"Co–Si": 1, "Si–S": 3}, "net_bonds_gained_by_the_rest": {"Si–S": -1}, "its_ligands": "It had 1 of its 1 ligand already.", "atoms_tried": 6, "largest_move_of_the_rest_Å": 1.22}], "from_the_starting_surface": [{"leaves_as": "Co(g)", "its_unpaired_electrons_in_r²SCAN+rVV10": 3, "energy_eV": {"r²SCAN+rVV10": 6.18, "RPBE": 5.77, "rev-vdW-DF2": 6.63}, "methods_on_the_sign": "they agree", "bonds_cut": {"Co–Si": 7}, "atoms_tried": 1, "largest_move_of_the_rest_Å": 0.15}]}, "the_modified_layer": {"about": "All in r²SCAN+rVV10, as means over each group. For the surface's own atoms, two numbers are the values before and after the modification. Bonds are judged by distance. A back bond joins two of the starting surface's atoms, other than H and terminal groups, and counts as broken once it's 25% longer or another atom has gone into it. ICOHP (more negative for a stronger covalent bond, and not a bond energy) and the bond order ICOBI come from our DFT code's own, still provisional projection, and compare only between bonds of the same elements. Bader's charges are left out where their basins are in doubt. Löwdin's depend on the projection, and show only trends.", "added_atoms": [{"atoms": "5 S, bonded to 2 Si", "height_over_those_Å": 1.14, "Bader_charge_e": -1.33, "Löwdin_charge_e": -0.25, "S–Si": {"length_Å": 2.146, "range_Å": [2.1, 2.19], "ICOHP_eV": -6.48, "ICOBI": 0.9}}, {"atoms": "3 S, bonded to 2 Si, with at least one of those over 0.6 Å above it", "height_over_those_Å": 0.05, "Bader_charge_e": -1.33, "Löwdin_charge_e": -0.24, "S–Si": {"length_Å": 2.144, "range_Å": [2.1, 2.24], "ICOHP_eV": -6.38, "ICOBI": 0.89}}, {"atoms": "2 S, bonded to 2 Co and 1 Si", "height_over_those_Å": 0.74, "Bader_charge_e": -0.87, "Löwdin_charge_e": -0.24, "S–Si": {"length_Å": 2.277, "range_Å": [2.15, 2.4], "ICOHP_eV": -4.88, "ICOBI": 0.65}, "S–Co": {"length_Å": 2.229, "range_Å": [2.12, 2.31], "ICOHP_eV": -2.38, "ICOBI": 0.35}}, {"atoms": "1 S, bonded to 1 Co and 2 Si", "height_over_those_Å": 1.39, "Bader_charge_e": -1.15, "Löwdin_charge_e": -0.19, "S–Si": {"length_Å": 2.214, "range_Å": [2.16, 2.27], "ICOHP_eV": -5.14, "ICOBI": 0.73}, "S–Co": {"length_Å": 2.372, "ICOHP_eV": -1.58, "ICOBI": 0.27}}, {"atoms": "1 S, bonded to 3 Co and 1 Si, with at least one of those over 0.6 Å above it", "height_over_those_Å": -0.17, "Bader_charge_e": -0.84, "Löwdin_charge_e": -0.09, "S–Co": {"length_Å": 2.227, "range_Å": [2.2, 2.26], "ICOHP_eV": -2.21, "ICOBI": 0.32}, "S–Si": {"length_Å": 2.332, "ICOHP_eV": -4.09, "ICOBI": 0.56}}, {"atoms": "1 S, bonded to 1 Co and 2 Si, with at least one of those over 0.6 Å above it", "height_over_those_Å": 0.84, "Bader_charge_e": -1.26, "Löwdin_charge_e": -0.25, "S–Co": {"length_Å": 2.564, "ICOHP_eV": -0.88, "ICOBI": 0.14}, "S–Si": {"length_Å": 2.186, "ICOHP_eV": -5.98, "ICOBI": 0.8}}, {"atoms": "1 S, bonded to 2 Co and 1 Si, with at least one of those over 0.6 Å above it", "height_over_those_Å": 0.56, "Bader_charge_e": -1.06, "Löwdin_charge_e": -0.21, "S–Co": {"length_Å": 2.158, "ICOHP_eV": -2.55, "ICOBI": 0.35}, "S–Si": {"length_Å": 2.14, "ICOHP_eV": -6.1, "ICOBI": 0.77}}, {"atoms": "1 S, bonded to 3 Co and 1 Si", "height_over_those_Å": 0.87, "Bader_charge_e": -0.64, "Löwdin_charge_e": -0.21, "S–Si": {"length_Å": 2.518, "ICOHP_eV": -2.63, "ICOBI": 0.38}, "S–Co": {"length_Å": 2.261, "ICOHP_eV": -2.06, "ICOBI": 0.32}}, {"atoms": "1 S, bonded to 3 Co", "height_over_those_Å": 0.59, "Bader_charge_e": -0.59, "Löwdin_charge_e": -0.11, "S–Co": {"length_Å": 2.198, "ICOHP_eV": -2.3, "ICOBI": 0.35}}, {"atoms": "1 S, bonded to 2 Co and 2 Si", "height_over_those_Å": 0.99, "Bader_charge_e": -0.9, "Löwdin_charge_e": -0.24, "S–Si": {"length_Å": 2.382, "range_Å": [2.33, 2.44], "ICOHP_eV": -3.84, "ICOBI": 0.53}, "S–Co": {"length_Å": 2.301, "ICOHP_eV": -1.9, "ICOBI": 0.3}}, {"atoms": "1 S, bonded to 3 Si, with at least one of those over 0.6 Å above it", "height_over_those_Å": 0.53, "Bader_charge_e": -1.26, "Löwdin_charge_e": -0.18, "S–Si": {"length_Å": 2.327, "range_Å": [2.25, 2.38], "ICOHP_eV": -4.47, "ICOBI": 0.65}}], "lowest_and_highest_added_atom_over_the_starting_top_Å": [-1.34, 5.36], "mean_distance_to_the_nearest_like_added_atom_Å": {"S": 3.16}, "the_surface's_atoms": [{"atoms": "3 Co, bonded to 1 S of the added atoms", "rise_Å": 0.18, "Bader_charge_e": [-1.07, -0.57], "change_of_Löwdin_charge_e": 0.05, "back_bonds_an_atom": {"before": 7.3, "kept": 5.7, "broken": 1.7}, "kept_back_bonds": {"to": "Si", "length_Å": [2.299, 2.326], "ICOHP_eV": [-1.93, -2.02], "ICOBI": [0.314, 0.349]}}, {"atoms": "3 Co, bonded to 2 S of the added atoms", "rise_Å": -0.02, "Bader_charge_e": [-1.02, -0.52], "change_of_Löwdin_charge_e": 0.06, "back_bonds_an_atom": {"before": 7.0, "kept": 5.0, "broken": 2.0}, "kept_back_bonds": {"to": "Si", "length_Å": [2.293, 2.295], "ICOHP_eV": [-1.95, -2.08], "ICOBI": [0.328, 0.357]}}, {"atoms": "2 Co, bonded to 3 S of the added atoms", "rise_Å": 0.04, "Bader_charge_e": [-1.03, -0.27], "change_of_Löwdin_charge_e": 0.11, "back_bonds_an_atom": {"before": 7.0, "kept": 5.0, "broken": 2.0}, "kept_back_bonds": {"to": "Si", "length_Å": [2.296, 2.356], "ICOHP_eV": [-1.91, -1.75], "ICOBI": [0.317, 0.318]}}, {"atoms": "1 Co, bonded to 4 S of the added atoms", "rise_Å": -0.05, "Bader_charge_e": [-1.02, 0.08], "change_of_Löwdin_charge_e": 0.14, "back_bonds_an_atom": {"before": 7.0, "kept": 3.0, "broken": 4.0}, "kept_back_bonds": {"to": "Si", "length_Å": [2.303, 2.344], "ICOHP_eV": [-1.79, -1.83], "ICOBI": [0.293, 0.335]}}, {"atoms": "5 Si, bonded to 1 S of the added atoms", "rise_Å": -0.03, "Bader_charge_e": [0.47, 0.95], "change_of_Löwdin_charge_e": 0.18, "back_bonds_an_atom": {"before": 3.4, "kept": 3.4, "new": {"Si": 0.2}}, "kept_back_bonds": {"to": "Co", "length_Å": [2.283, 2.301], "ICOHP_eV": [-2.12, -1.94], "ICOBI": [0.361, 0.33]}}, {"atoms": "1 Si, bonded to 2 S of the added atoms", "rise_Å": 1.21, "Bader_charge_e": [0.41, 1.46], "change_of_Löwdin_charge_e": 0.37, "back_bonds_an_atom": {"before": 3.0, "kept": 1.0, "broken": 2.0, "new": {"Co": 1.0}}, "kept_back_bonds": {"to": "Co", "length_Å": [2.261, 2.325], "ICOHP_eV": [-2.44, -2.12], "ICOBI": [0.439, 0.408]}}, {"atoms": "1 Si, bonded to 3 S of the added atoms", "rise_Å": 1.34, "Bader_charge_e": [0.41, 1.82], "change_of_Löwdin_charge_e": 0.49, "back_bonds_an_atom": {"before": 3.0, "kept": 1.0, "broken": 2.0}, "kept_back_bonds": {"to": "Co", "length_Å": [2.26, 2.229], "ICOHP_eV": [-2.45, -2.9], "ICOBI": [0.441, 0.485]}}, {"atoms": "5 lifted Si, bonded to 4 S of the added atoms", "rise_Å": 3.12, "Bader_charge_e": [0.44, 2.45], "change_of_Löwdin_charge_e": 0.76, "back_bonds_an_atom": {"before": 3.2, "kept": 0.2, "broken": 3.0}, "kept_back_bonds": {"to": "Co", "length_Å": [2.307, 2.135], "ICOHP_eV": [-1.73, -3.36], "ICOBI": [0.269, 0.619]}}], "broken_back_bonds_in_the_cell": 20}, "levels_eV": {"work_function_before_and_after": {"r²SCAN+rVV10": [5.33, 5.16], "RPBE": [5.05, 4.95], "rev-vdW-DF2": [5.3, 5.2]}, "its_change": {"r²SCAN+rVV10": -0.17, "RPBE": -0.1, "rev-vdW-DF2": -0.1}}, "other_structures": {"others_that_r²SCAN+rVV10_relaxed_to_within_0.01_to_0.2_eV_a_cell": 0, "some_with_other_sites_or_bonds (which needn't be the next lowest)": [{"r²SCAN+rVV10_energy_above_this_one_eV_a_cell": 0.41, "added_atoms": "5 S bonded to 2 Si; 5 S bonded to 2 Si, with at least one of those over 0.6 Å above it; 3 S bonded to 3 Co; 2 S bonded to 2 Co and 1 Si; 1 S bonded to 1 Co and 2 Si; 1 S bonded to 1 Co and 3 Si, with at least one of those over 0.6 Å above it; 1 S bonded to 3 Co and 1 Si. Broken bonds of the surface's own: 20. New ones: 3."}]}, "structure": {"about": "Relaxed in r²SCAN+rVV10, in Cartesian Å, and without its 36 deepest atoms.", "cell": [[11.259, 0.0, 0.0], [-5.629, 9.75, 0.0], [0.0, 0.0, 27.0]], "added": ["S -3.32 7.32 14.95", "S 4.82 5.43 14.63", "S 2.46 0.88 13.96", "S 1.98 4.11 13.45", "S 5.30 2.62 12.88", "S 5.89 8.13 12.61", "S 7.62 4.91 12.59", "S -1.91 7.95 11.85", "S -0.27 1.73 11.78", "S 4.31 5.86 11.34", "S 7.39 0.97 11.13", "S 2.91 2.62 10.79", "S -1.12 4.94 10.50", "S 0.49 8.20 9.91", "S -4.15 8.60 9.72", "S 3.79 8.60 9.58", "S 1.78 5.29 9.52", "S -1.92 7.26 8.25"], "others": ["Si 6.48 6.36 13.68", "Si -3.47 8.66 13.30", "Si 4.05 4.35 12.89", "Si 1.65 2.21 12.48", "Si -2.92 6.04 10.92", "Si 5.45 2.11 10.79", "Si -1.79 9.05 9.74", "Si 5.60 5.28 9.65", "Si -0.02 2.14 9.60", "Si 7.66 2.31 9.47", "Co 3.85 1.38 9.27", "Co 7.33 6.53 9.00", "Co 1.91 9.74 8.98", "Co 3.56 6.44 8.96", "Co 1.96 3.15 8.94", "Co -1.78 3.46 8.91", "Co 5.72 3.24 8.91", "Co -0.09 6.21 8.88", "Co 5.56 9.73 8.80", "Si 7.50 4.43 8.14", "Si 9.39 1.22 8.11", "Si 5.48 7.45 8.11", "Si 1.85 1.06 8.10", "Si 3.85 4.22 8.09", "Si 1.78 7.56 8.08", "Si 5.73 1.13 8.07", "Si 0.17 4.15 8.00", "Si 1.90 9.74 6.65", "Si 3.71 6.44 6.63", "Si 7.40 6.50 6.61", "Si 5.69 3.26 6.60", "Si -1.87 3.26 6.59", "Si 3.78 0.14 6.59", "Si 1.94 3.21 6.58", "Si 11.23 0.00 6.55", "Si 0.03 6.45 6.54", "Co -1.90 7.64 6.07", "Co 5.57 7.59 5.87", "Co 1.86 7.59 5.86", "Co 9.36 1.10 5.85", "Co 1.87 1.04 5.84", "Co 7.54 4.37 5.84", "Co 3.77 4.32 5.83", "Co 5.66 1.06 5.83", "Co 0.03 4.31 5.81"]}, "run_times": ["r²SCAN+rVV10 relaxation of the starting surface in our DFT code, with other functionals' single points (81 atoms): 1,165 s on 16 vCPUs (AMD EPYC).", "r²SCAN+rVV10 relaxations of a gas in our DFT code, with other functionals' single points, 6 runs (1 to 3 atoms): 29 to 671 s each on 8 vCPUs (AMD EPYC).", "relaxations with the treatment undone, on the learned potential PET-MAD-S (1.6): 21 s on 32 vCPUs (AMD EPYC 9755).", "r²SCAN+rVV10 relaxations of the surfaces that products leave behind, in our DFT code, with other functionals' single points, 2 runs (80 to 98 atoms): 651 to 3,575 s each on 32 vCPUs (AMD EPYC 9755, Intel Xeon).", "basin hopping on the learned potentials PET-MAD-XS and PET-MAD-S (1.6), 3 runs (99 atoms): 1,664 to 4,370 s each on 16 vCPUs (AMD EPYC).", "random changes to structures, with no calculation: 8 s on 4 vCPUs (AMD EPYC).", "relaxations with a learned potential, and not DFT, 6 runs (99 atoms): 1 to 21 s each on one shared H100.", "r²SCAN+rVV10 relaxations of a coverage's candidates in our DFT code, with other functionals' single points, 4 runs (99 atoms): 2,249 to 3,983 s each on 32 vCPUs (AMD EPYC, AMD EPYC 9755, Intel Xeon)."]}